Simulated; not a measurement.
{"formula": "YAg2ScO4", "space_group": "P-3m1", "property": "effective masses", "method": {"name": "r²SCAN without spin–orbit coupling or phonons, as the bare bands' conductivity masses, averaged over each edge's carriers at 300 K", "program": "The DFT code and BoltzTraP2 26.3.1", "known_error": "In our tests against HSE06 with spin–orbit coupling, r²SCAN's mean masses were 8% off for the electrons of 12 semiconductors and 13% off for the holes of nine, which were mostly too light."}, "notes": ["A carrier's mass is the harmonic mean over directions.", "The distance to the next band is the least at one k-point, among the states within 0.1 eV of the edge.", "The remaining notes are on the crystal's structure and ground state.", "r²SCAN puts Cu's and Ag's filled d levels too high, so such a compound's gap is typically 0.8 to 1.5 eV too narrow, and can close."], "structure": {"cell": {"a": 3.357, "c": 12.421}, "sites": [["Ag", "2d", "1/3", "2/3", 0.2561], ["Y", "1a", 0, 0, 0], ["Sc", "1b", 0, 0, 0.5], ["O", "2d", "1/3", "2/3", 0.0898], ["O", "2d", "1/3", "2/3", 0.4225]], "relaxed_in": "r²SCAN", "starting_structure": "a calculated one from the Open Quantum Materials Database"}, "values": {"electron_mass_mₑ": 0.63, "electron_masses_by_direction_mₑ": {"in the ab plane": 1.1, "along c": 0.34}, "electron_density_of_states_mass_mₑ": 0.72, "effective_density_of_conduction_states_at_300_K_per_cm3": 1.5e+19, "conduction_bottom_at": "Γ", "distance_to_the_next_conduction_band_eV": 1.12, "hole_mass_mₑ": 2.1, "hole_masses_by_direction_mₑ": {"in the ab plane": 1.7, "along c": 4.9}, "hole_density_of_states_mass_mₑ": 8.8, "effective_density_of_valence_states_at_300_K_per_cm3": 6.6e+20, "valence_top_at": "M", "distance_to_the_next_valence_band_eV": 0.0}, "ground_state": {"method": "r²SCAN", "program": "dft", "energy_above_hull_meV_per_atom": 41, "magnetic_order": "none"}, "run_times": {"this_property": ["r²SCAN single point with band energies (8 atoms, 98 k-points, bands at 69 k-points): 6 s on 4 vCPUs (AMD EPYC).", "r²SCAN single point with band energies, 4 runs (8 atoms, 98 k-points): from 6 s to 13 s (both of those: bands at 320 k-points) on 16 vCPUs (AMD EPYC), summing to 35 s.", "BoltzTraP2, band interpolation and Boltzmann transport (8 atoms, 3 bands, 552 irreducible k-points): 10 s on 4 vCPUs (AMD EPYC).", "Together these used 10 vCPU-minutes."]}}